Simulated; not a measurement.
{"formula": "Ag4ZnAl7", "space_group": "P-3m1", "property": "relaxed structure and formation energy", "method": {"name": "r²SCAN", "program": "dft", "known_error": "On alloys and other crystals with few anions or none in our tests, it missed measured formation enthalpies by 0.05 eV per atom and volumes by 1.5% on average. Its competing phases and elements may have used one too. Put on one zero, their energies agreed within 0.13 meV per atom in nine of ten, but about one magnetic run in fifty ended in another state."}, "notes": ["A learned potential took the relaxation's first steps, and DFT finished it. No distortion of lower symmetry was looked for, except any that an order of spins or orbitals brings, so the crystal may be unstable against one.", "The hull is built from a list of measured and predicted phases of these elements, in the same method. Most of those were relaxed by a learned potential and then loosely by DFT, which in a few left the potential's cell as it was.", "In our tests the cohesive energies of 22 transition metals missed by 0.4 eV per atom on average, and a compound carries its elements' errors in proportion.", "The states at the Fermi level are averaged over about 0.1 eV.", "A label such as Ag1 counts that element's sites, in the structure's order.", "The formation energy is relative to fcc Ag, hcp Zn and fcc Al.", "Our list of phases has no other structure of this formula, so none was compared."], "structure": {"cell": {"a": 2.941, "c": 26.033}, "sites": [["Ag", "2d", "1/3", "2/3", 0.1641], ["Ag", "2d", "1/3", "2/3", 0.4156], ["Zn", "1a", 0, 0, 0], ["Al", "1b", 0, 0, 0.5], ["Al", "2c", 0, 0, 0.2476], ["Al", "2d", "1/3", "2/3", 0.6682], ["Al", "2d", "1/3", "2/3", 0.9197]], "relaxed_in": "r²SCAN", "before_relaxation": {"source": "a calculated one from the Alexandria database", "space_group": "P-3m1", "cell": {"a": 2.947, "c": 26.725}, "sites": [["Ag", "2d", "1/3", "2/3", 0.1635], ["Ag", "2d", "1/3", "2/3", 0.4158], ["Zn", "1a", 0, 0, 0], ["Al", "1b", 0, 0, 0.5], ["Al", "2c", 0, 0, 0.2473], ["Al", "2d", "1/3", "2/3", 0.6684], ["Al", "2d", "1/3", "2/3", 0.9201]]}}, "values": {"formation_energy_eV_per_atom": -0.014, "energy_above_hull_meV_per_atom": 17, "cohesive_energy_eV_per_atom": 3.19, "band_gap_eV": 0.0, "states_at_fermi_level_per_eV_per_atom": 0.24, "unenhanced_sommerfeld_coefficient_mJ_per_K2_per_mol_of_atoms": 0.57, "density_g_per_cm3": 5.84, "volume_Å3_per_atom": 16.25, "magnetic_order": "none", "dimensions_of_bonding": 3, "is_polar": false, "nearest_neighbours_Å": {"Zn–Al": 2.69, "Ag–Al": 2.76}, "neighbours": {"Ag1 and Ag2": "6 Al at 2.76 to 2.78 Å and 6 Ag at 2.94 Å [cuboctahedron]", "Zn": "6 Al at 2.69 Å and 6 Zn at 2.94 Å [cuboctahedron]", "Al1": "6 Ag at 2.78 Å and 6 Al at 2.94 Å [cuboctahedron]", "Al2 and Al3": "3 Ag at 2.76 Å and 9 Al at 2.77 to 2.94 Å [cuboctahedron]", "Al4": "3 Zn at 2.69 Å, 3 Ag at 2.76 Å and 6 Al at 2.94 Å [cuboctahedron]"}, "lowest_mixture_of_other_formulas": [{"formula": "AgAl", "space_group": "Pmmn", "share_of_atoms": 0.583, "formation_energy_eV_per_atom": -0.043, "structure_is_from": "Alexandria"}, {"formula": "Al", "share_of_atoms": 0.292}, {"formula": "AgZn2", "space_group": "Fd-3m", "share_of_atoms": 0.125, "formation_energy_eV_per_atom": -0.048, "structure_is_by_analogy": true}], "energy_above_that_mixture_meV_per_atom": 17}, "notes_on_the_results": {"notes": ["The relaxed crystal is itself among the listed phases, one from Alexandria.", "No lower state came from starting with parallel spins."]}, "run_times": {"relaxation_and_ground_state": ["The learned potential PET-MAD, first guess at the structure, which DFT may not use (12 atoms): 12 s on 4 vCPUs (AMD EPYC).", "r²SCAN single point, 5 runs (12 atoms): from 7 s (64 k-points, spin-polarised) to 22 s (576 k-points) on 4 vCPUs (AMD EPYC), summing to 66 s.", "r²SCAN relaxation, 2 runs (12 atoms): 6 s (225 k-points, 7 steps) and 23 s (576 k-points, 5 steps) on 16 vCPUs (AMD EPYC).", "r²SCAN single point with band energies (12 atoms, 338 k-points, bands at 122 k-points): 15 s on 16 vCPUs (AMD EPYC).", "Together these used 17 vCPU-minutes."]}}